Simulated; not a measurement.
{"formula": "RbCaBr3", "space_group": "Pnma", "property": "spin–orbit splittings at the band edges", "method": {"name": "r²SCAN with spin–orbit coupling", "program": "dft", "known_error": "In our tests on 11 semiconductors with no atom heavier than tellurium, r²SCAN's split-off energies were typically 5% under the measured ones (in Carrier and Wei, arXiv:cond-mat/0403409), while its gaps are usually too narrow, and its spin splittings have had only one test against measurement (Sakano et al., arXiv:1205.3005)."}, "notes": ["The bands, and so the gap, were made self-consistent with spin–orbit coupling, with no atom moved.", "The crystal has an inversion, which with time reversal keeps every level twofold, so no band's spins are split.", "The remaining notes are on the crystal's structure and ground state.", "The gap of a halide in r²SCAN+rVV10 is typically 25 to 35% too narrow, by our tests."], "values": {"r²SCAN_gap_without_the_coupling_eV": 5.49, "r²SCAN_gap_with_the_coupling_eV": 5.34, "valence_top_at": "Γ", "conduction_bottom_at": "Γ", "valence_spin_splitting_meV": 0, "valence_spin_splitting_coefficient_α_eV_Å": 0, "conduction_spin_splitting_meV": 0, "conduction_spin_splitting_coefficient_α_eV_Å": 0}, "structure": {"cell": {"a": 8.028, "b": 11.119, "c": 7.648}, "sites": [["Rb", "4c", 0.0708, 0.25, 0.477], ["Ca", "4a", 0, 0, 0], ["Br", "4c", 0.4865, 0.25, 0.5843], ["Br", "8d", 0.1984, 0.5424, 0.6938]], "relaxed_in": "r²SCAN+rVV10", "starting_structure": "a calculated one from the Materials Cloud three-dimensional crystals database, as copied in the data set Massive Atomic Diversity"}, "ground_state": {"method": "r²SCAN+rVV10", "program": "dft", "energy_above_hull_meV_per_atom": 6, "magnetic_order": "none"}, "notes_on_the_results": {"notes": ["Without the coupling, neither edge is a threefold level that lies clear of the other bands, so no split-off energy is given.", "The remaining notes are on the crystal's structure and ground state.", "The crystal lies 6 meV per atom above another structure of this formula, one built by analogy with a form of KCaBr₃, in space group Cmcm."]}, "run_times": {"this_property": ["r²SCAN single point (20 atoms, 18 k-points): 17 s on 4 vCPUs (AMD EPYC).", "r²SCAN single point (20 atoms, 72 k-points): 10 s on 16 vCPUs (AMD EPYC).", "r²SCAN single point with band energies, 2 runs (20 atoms, 18 k-points): 11 s (bands at 23 k-points) and 18 s (bands at 60 k-points) on 16 vCPUs (AMD EPYC).", "r²SCAN single point with band energies (20 atoms, 18 k-points, bands at 12 k-points): 26 s on 4 vCPUs (AMD EPYC).", "r²SCAN+SOC single point with band energies (20 atoms, 18 k-points, with a search for the band edges over many further k-points): 31 s on 16 vCPUs (AMD EPYC).", "Together these used 22 vCPU-minutes."]}}